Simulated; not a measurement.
{"formula": "CaVRh2", "space_group": "P4/mmm", "property": "optical response and colour of a metal", "method": {"name": "r²SCAN", "program": "dft", "known_error": "In our tests on 21 metals, its reflectance near 633 nm missed the measured one by 4 percentage points in the median, but by 19 to 28 in copper, TiN and AuAl₂, and in an earlier test by 38 in VN."}, "notes": ["The spectrum is that of independent particles, without local fields or spin–orbit coupling. The free electrons' damping isn't calculated, but taken as 0.1 eV. The transitions between bands are smeared by 0.1 eV, and their lifetimes, which would smooth peaks and dips, are left out.", "A reflectance is a flat surface's at normal incidence, and the colour is that of its mirror reflection in daylight. They and ε are means over polarisations. The film is free-standing and has that mean ε, and the sunlight is AM1.5G. The sphere is far smaller than the wavelength, and a value for a range is a mean over photon energy. The dip is the lowest clear local minimum from 390 to 750 nm, and its place is only rough.", "These are the figures of the magnetic order that is given, and can change much with that order. The plasma energy and colour can be far off if the moments are false.", "The lowest plasmon is taken as the first energy at which ε₁ rises through zero with an ε₂ under 2, or under 5 if that zero is sharp. The strongest peak of energy loss can lie far higher. Over 8 eV ε₁ often grazes zero, so the plasmon can be many eV wide, and another zero could have counted. Its energy hasn't been tested against measurement.", "The remaining notes are on the crystal's structure and ground state.", "r²SCAN can give a metal moments that are too large, or that the real one lacks, and can choose the wrong order."], "values": {"unscreened_plasma_energy_of_free_electrons_eV": 3.68, "least_unscreened_plasma_energy_over_polarisations_eV": 3.45, "polarisation_of_plasmon_and_onset": "none, as they are those of the mean ε", "lowest_plasmon_eV": 10.59, "interband_onset_eV": null, "reflectance_percent": {"450 nm": 55, "550 nm": 59, "633 nm": 58, "650 nm": 57}, "permittivity_at_633_nm": {"ε1": 7.5, "ε2": 29}, "dip_in_reflectance": {"wavelength_nm": 700, "reflectance_percent": 54}, "interband_ε2": {"0.5 eV": 56, "0.75 eV": 41, "1 eV": 32, "1.25 eV": 29, "1.5 eV": 24, "2 eV": 29, "3 eV": 20, "5 eV": 7.4}, "colour_CIELAB": {"L*": 81, "a*": -3, "b*": 2, "C*": 4}, "sunlight_absorbed_by_an_opaque_piece_percent": 42, "daylight_through_a_10_nm_film_percent": 14, "width_of_hyperbolic_range_eV": 0.0, "absorption_of_a_small_sphere_in_water_um2_per_um3": {"400 to 700 nm": 11, "700 to 1350 nm": 4.0}, "mean_interband_ε2_from_800_to_2500_nm": 35}, "structure": {"cell": {"a": 3.026, "c": 7.236}, "sites": [["Ca", "1a", 0, 0, 0], ["V", "1b", 0, 0, 0.5], ["Rh", "2h", 0.5, 0.5, 0.3047]], "relaxed_in": "r²SCAN", "starting_structure": "a calculated one from the Alexandria database"}, "ground_state": {"method": "r²SCAN", "program": "dft", "energy_above_hull_meV_per_atom": 48, "magnetic_order": "ferromagnetic"}, "notes_on_the_results": {"notes": ["The free electrons' plasma energy is 3.68 eV (3.8 across c and 3.5 along c). The mean ε₁ first rises through zero at 0.86 eV, but with an ε₂ of 36 that is too damped to count as a plasmon. The lowest zero that is sharp, or has little loss, is the plasmon at 10.59 eV.", "Up to 8 eV, the mean ε₂ of the transitions between bands has a local peak of 31 at 2.2 eV. It is already over 1 at 0.3 eV, the lowest energy that is looked at, so no onset is given. A clear window, in which it stays under 1 just above the plasmon, is looked for only where the plasmon lies under 5 eV.", "The absorption of a small sphere of it in water has no strong, clear peak between 0.5 and 5 eV, but rises to 70 μm² per μm³ by 5 eV. The sphere's plasmon needs ε₁ near −3.5 and a small ε₂.", "From 0.58 eV to 0.97 eV, ε₁ is negative for one polarisation and positive for another, and that is the widest of several such stretches. But to count as hyperbolic it has to be larger in size than ε₂ in both, and no such range is 0.05 eV wide. Within that stretch it comes nearest at 0.72 eV, where ε is −13 + 59i across c and 7.2 + 22i along c."]}, "run_times": {"this_property": ["r²SCAN single point with independent-particle optics (4 atoms, 3,872 k-points, 968-point k-mesh for the optics, 71 bands, k·p interpolation between the k-points, spin-polarised): 97 s on 4 vCPUs (AMD EPYC)."]}}